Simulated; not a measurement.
{"formula": "PdCuSb4", "space_group": "P2_1/c", "property": "relaxed structure and formation energy", "method": {"name": "r²SCAN", "program": "dft", "known_error": "On compounds other than oxides and halides in our tests, it missed measured formation enthalpies by 0.06 eV per atom and volumes by 1.6% on average. Its competing phases and elements may have used any of our builds. Put on one zero, their energies agreed within 0.13 meV per atom in nine of ten, but about one magnetic run in fifty ended in another state."}, "notes": ["A learned potential took the relaxation's first steps, and DFT finished it. No distortion of lower symmetry was looked for, except any that an order of spins or orbitals brings, so the crystal may be unstable against one.", "The values with spin–orbit coupling rest on a further run, with no atom moved. All the others leave it out.", "The hull is built from a list of measured and predicted phases of these elements, in the same method. Most of those were relaxed by a learned potential and then loosely by DFT, which in a few left the potential's cell as it was.", "In our tests the cohesive energies of 22 transition metals missed by 0.4 eV per atom on average, and a compound carries its elements' errors in proportion.", "The states at the Fermi level are averaged over about 0.1 eV.", "A label such as Sb1 counts that element's sites, in the structure's order.", "The formation energy is relative to fcc Pd (ferromagnetic in r²SCAN, unlike the real metal; the moments lower that metal by about 10 meV per Pd atom), fcc Cu and rhombohedral Sb.", "Our list of phases has no other structure of this formula, so none was compared."], "values": {"formation_energy_eV_per_atom": -0.111, "energy_above_hull_meV_per_atom": 61, "cohesive_energy_eV_per_atom": 3.14, "band_gap_eV": 0.0, "states_at_fermi_level_per_eV_per_atom": 0.48, "unenhanced_sommerfeld_coefficient_mJ_per_K2_per_mol_of_atoms": 1.12, "density_g_per_cm3": 7.98, "volume_Å3_per_atom": 22.77, "magnetic_order": "none", "formation_energy_with_spin_orbit_eV_per_atom": -0.109, "band_gap_with_spin_orbit_eV": 0.0, "states_at_fermi_level_with_spin_orbit_per_eV_per_atom": 0.48, "dimensions_of_bonding": 3, "is_polar": false, "nearest_neighbours_Å": {"Cu–Sb": 2.66, "Pd–Sb": 2.69}, "neighbours": {"Pd": "6 Sb (2 at 2.69 and 4 at 2.70 Å) [octahedron, angles 84 to 96°]", "Cu": "6 Sb (2 at 2.66, 2 at 2.67 and 2 at 2.69 Å) [octahedron, angles 84 to 96°]", "Sb1": "1 Cu at 2.66 Å, 2 Pd at 2.69 and 2.70 Å and 1 Sb at 2.86 Å", "Sb2": "2 Cu at 2.67 and 2.69 Å, 1 Pd at 2.70 Å and 1 Sb at 2.88 Å"}, "lowest_mixture_of_other_formulas": [{"formula": "PdSb2", "space_group": "Pa-3", "share_of_atoms": 0.5, "formation_energy_eV_per_atom": -0.344, "structure_is_from": "the Materials Project"}, {"formula": "Sb", "share_of_atoms": 0.333}, {"formula": "Cu", "share_of_atoms": 0.167}], "energy_above_that_mixture_meV_per_atom": 61}, "structure": {"cell": {"a": 6.469, "b": 6.498, "c": 6.501, "beta": 89.85}, "sites": [["Pd", "2a", 0, 0, 0], ["Cu", "2d", 0.5, 0, 0.5], ["Sb", "4e", 0.1292, 0.1257, 0.6264], ["Sb", "4e", 0.3745, 0.6301, 0.6287]], "relaxed_in": "r²SCAN", "before_relaxation": {"source": "a calculated one from the Alexandria database", "space_group": "P2_1/c", "cell": {"a": 6.491, "b": 6.554, "c": 6.546, "beta": 90.05}, "sites": [["Pd", "2a", 0, 0, 0], ["Cu", "2d", 0.5, 0, 0.5], ["Sb", "4e", 0.129, 0.1277, 0.6281], ["Sb", "4e", 0.3749, 0.6326, 0.6293]]}}, "notes_on_the_results": {"notes": ["No lower state came from starting with parallel spins."]}, "run_times": {"relaxation_and_ground_state": ["The learned potential PET-MAD, first guess at the structure, which DFT may not use (12 atoms): 12 s on 4 vCPUs (AMD EPYC).", "r²SCAN single point, 2 runs (12 atoms): 21 s (128 k-points, light settings) and 22 s (36 k-points, spin-polarised) on 4 vCPUs (AMD EPYC).", "r²SCAN single point, 3 runs (12 atoms): from 16 s (320 k-points) to 18 s (128 k-points, spin-polarised, light settings) on 16 vCPUs (AMD EPYC), summing to 51 s.", "r²SCAN relaxation (12 atoms, 128 k-points, 5 steps): 19 s on 16 vCPUs (AMD EPYC).", "r²SCAN single point with band energies (12 atoms, 180 k-points, bands at 236 k-points): 23 s on 16 vCPUs (AMD EPYC).", "r²SCAN single point with density of states (12 atoms, 90 k-points, 720-point k-mesh for the density of states): 15 s on 16 vCPUs (AMD EPYC).", "r²SCAN+SOC single point with density of states (12 atoms, 90 k-points, 720-point k-mesh for the density of states): 79 s on 16 vCPUs (AMD EPYC).", "Together these used 54 vCPU-minutes."]}}